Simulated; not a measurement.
{"material": "amorphous SiO₂/largely crystalline HfO₂ with an oxide layer of 75% Sn and 25% Sc", "family": "dipole layers between amorphous silica and largely crystalline hafnia", "design": {"dopant": "Sc", "codopant": "Sn", "share": 75}, "added_cations_1e14_per_cm2": {"Sc": 1.81, "Sn": 5.44}, "method": "Learned potentials made this structure. NEP89 quenched the two films, and PET-MAD relaxed them, and then, with every mass set to 25 u, melted the middle of the stack at 5000 K, held it at 3200 K for 4.5 ps, cooled it to 1400 K in 9 ps and then to 100 K, and relaxed it. r²SCAN at 500 eV (PAW, Γ point, dipole correction) then relaxed it for up to 12 steps, towards 0.12 eV/Å. Atoms tagged 0 stayed where the potentials put them, and those tagged 2 moved as one body. The undoped stacks' and crystalline oxides' values were calculated beforehand in the DFT code, with the same PAW files. A threshold shift is the vacuum step of a blank, which is the same stack with a layer of HfO₂, less this stack's.", "check_against_measurements": "This method missed its check: for six elements, differences between mean shifts were 0.32 V off, where 0.25 was allowed and predicting no change gives 0.44. That supports a large change's direction, and not its size. The other quantities are unchecked. Measured with Sc alone, in other stacks: −0.05 V for a whole film of its oxide, with fixed charge taken out (Adachi et al., ECS Transactions 11(4), 157, 2007). No measured shift was compared for Sn.", "limits": "There is no silicon channel, gate metal or fixed charge, and the layer was put at the interface by hand. The potentials have no explicit long-range electrostatics. PET-MAD's energies favour large dipoles more than r²SCAN's do, so it probably exaggerates differences between layers. The slab's free faces can set its gap. The melt's height is fixed by an assumed volume for each oxide, which the added thickness mostly repeats.", "note": "This is one small glass. Its step scatters from glass to glass by 0.6 to 1.2 V, depending on the layer, so only the mean of many is a prediction. A state's shares are as the DFT code divides it among the atoms, and another division would give other shares.", "zero_of_the_shifts": "The blank only adds HfO₂ to HfO₂, which should shift nothing, yet its vacuum step lies 0.26 ± 0.05 V from that of the stack with no layer, for an unknown cause. So the zero of these shifts is unsure by about that much, and those from the blank were mostly more negative than the measured ones. This layer's mean shift is negative from the blank and positive from the stack with no layer, so the calculation doesn't show which way it moves a threshold.", "threshold_shift_of_all_cells_V": {"mean": -0.063, "standard_error": 0.071, "cells": 120, "mean_from_the_stack_with_no_layer": 0.221}, "r2SCAN": {"vacuum_step_hafnia_less_silica_eV": -1.024, "slab_gap_eV": 2.363, "highest_filled_state_shares": {"O": 0.95, "Si": 0.0, "Hf": 0.04, "Sn": 0.0, "Sc": 0.0}, "lowest_empty_state_shares": {"O": 0.57, "Si": 0.04, "Hf": 0.02, "Sn": 0.35, "Sc": 0.01}, "threshold_shift_V": -0.314, "largest_force_left_eV_per_angstrom": 0.096, "dopants": {"Sc": {"effective_coordination_number": 5.1, "oxygen_bond_angstrom": 2.098, "share_of_its_oxygens_on_Si": 0.08, "share_of_its_oxygens_on_Hf": 0.83}, "Sn": {"effective_coordination_number": 4.63, "oxygen_bond_angstrom": 2.013, "share_of_its_oxygens_on_Si": 0.62, "share_of_its_oxygens_on_Hf": 0.38}}, "Si_O_Si_bridges": 40, "oxygens_on_one_Si": 16, "O_O_bonds": 0}, "structure_from_the_learned_potentials": {"cell_angstrom": [10.5, 10.5, 29.0], "elements": "O Si O O O O Si O O O Si O O O Si O O Si O Si O Si O O O Si O Si Si O Si Si O O O O Si O O O O O Si O O O O O Si Si Si Si O O O O O O O O Si O O Si Si Si O O Si O Si O Hf O O O Hf Hf Hf O O O Hf Hf O O O Hf Hf O O Hf O O O O Hf O O Hf Hf Hf O O O O O O Hf O Hf O O O O O Hf O Hf Hf O Hf O Hf O O O O O O Hf O Hf O O O O O Hf Hf O O O O O O Sn Sn O O O O Sn O O O Sc O Sn Sn O O Sc O Sn O O", "tags": "10101111011001011011101010001011110111000010000100101010010000010110110022222221112212211212111112211222112221112121212121212121221122121211121111111111111111111111111", "positions_angstrom": [[7.108, 5.817, 20.002], [9.276, 6.598, 8.752], [9.617, 0.268, 12.377], [2.996, 5.014, 5.035], [9.573, 0.725, 9.756], [9.511, 8.893, 10.654], [0.361, 5.595, 12.223], [8.17, 2.738, 13.649], [1.563, 6.036, 6.766], [8.736, 6.418, 10.268], [1.378, 2.21, 12.845], [9.256, 2.443, 7.32], [2.486, 1.594, 8.76], [1.964, 4.595, 15.464], [8.118, 1.306, 7.209], [7.249, 1.285, 11.178], [5.004, 5.792, 12.655], [5.619, 5.34, 8.306], [3.728, 0.908, 11.01], [2.756, 0.353, 9.808], [9.51, 4.94, 12.864], [3.418, 9.474, 7.29], [4.874, 3.344, 11.311], [8.483, 7.932, 8.234], [5.282, 1.506, 13.164], [4.455, 5.193, 5.738], [5.246, 6.572, 5.376], [1.819, 4.564, 6.103], [8.102, 4.248, 13.155], [4.248, 5.209, 7.396], [4.214, 2.059, 12.036], [0.137, 3.41, 10.188], [7.12, 4.577, 11.896], [0.509, 4.864, 10.792], [0.328, 7.123, 8.699], [7.773, 7.741, 12.359], [10.246, 10.306, 10.902], [9.856, 4.78, 15.664], [0.644, 3.569, 8.607], [4.739, 2.2, 7.452], [10.146, 8.079, 6.325], [4.772, 8.794, 6.714], [9.064, 7.556, 11.397], [6.522, 4.073, 7.787], [7.016, 1.912, 6.175], [3.622, 9.763, 8.892], [6.17, 6.789, 7.834], [9.005, 3.102, 10.152], [5.922, 2.996, 6.696], [5.887, 7.631, 6.461], [8.24, 1.636, 9.942], [8.675, 8.676, 6.808], [0.563, 3.239, 13.787], [8.685, 10.321, 6.857], [0.808, 2.364, 11.295], [0.257, 4.085, 6.0], [2.465, 3.141, 6.624], [10.427, 7.143, 12.176], [2.119, 8.528, 7.143], [7.323, 1.287, 8.624], [10.026, 3.853, 7.453], [3.101, 0.407, 6.556], [5.366, 3.873, 5.436], [4.36, 8.605, 15.214], [0.922, 7.451, 7.205], [0.53, 3.758, 15.318], [7.386, 5.132, 14.378], [9.201, 5.213, 7.854], [5.58, 4.778, 11.424], [5.477, 5.4, 9.93], [3.167, 1.871, 7.304], [7.318, 8.254, 5.971], [9.819, 2.314, 22.435], [8.464, 9.318, 23.896], [3.214, 5.814, 23.905], [8.464, 5.814, 23.897], [9.832, 5.813, 22.428], [7.163, 4.061, 23.534], [9.832, 9.315, 22.426], [1.734, 9.455, 19.892], [6.945, 4.754, 17.54], [7.649, 7.424, 15.434], [1.917, 7.564, 23.535], [7.169, 7.564, 23.526], [0.552, 2.409, 16.259], [8.406, 0.578, 21.945], [6.014, 2.316, 23.963], [3.059, 4.058, 19.87], [8.329, 7.617, 19.597], [3.156, 4.056, 21.954], [4.552, 4.015, 18.31], [1.91, 0.566, 23.542], [8.865, 8.962, 17.891], [4.184, 7.486, 18.485], [9.642, 5.853, 20.299], [6.712, 7.612, 18.146], [5.439, 9.209, 18.728], [0.762, 2.314, 23.965], [5.685, 4.062, 22.15], [8.269, 0.428, 19.745], [5.634, 5.909, 18.685], [4.58, 5.814, 22.433], [0.436, 4.062, 22.152], [6.024, 5.819, 23.955], [6.828, 0.304, 18.08], [9.613, 2.36, 20.334], [3.168, 7.566, 21.951], [5.684, 0.568, 22.15], [4.568, 2.316, 22.442], [4.392, 2.288, 20.232], [2.898, 0.597, 19.838], [4.412, 5.661, 20.319], [6.025, 9.313, 23.956], [1.169, 7.578, 18.387], [5.695, 7.566, 22.139], [9.585, 9.289, 20.245], [7.163, 0.567, 23.534], [7.193, 2.412, 19.625], [4.579, 9.316, 22.434], [0.423, 2.351, 18.583], [3.206, 2.317, 23.923], [2.686, 7.607, 19.846], [8.407, 4.055, 21.946], [5.617, 2.033, 18.492], [0.773, 5.818, 23.959], [9.158, 6.504, 17.925], [3.213, 9.317, 23.907], [5.44, 2.352, 16.482], [0.436, 0.568, 22.151], [3.155, 0.578, 21.956], [8.376, 4.121, 19.833], [1.813, 2.351, 20.083], [1.911, 4.061, 23.541], [8.456, 2.316, 23.914], [0.624, 9.632, 16.222], [0.447, 7.565, 22.142], [4.325, 0.47, 18.389], [8.419, 7.566, 21.941], [0.357, 9.495, 18.229], [3.508, 3.654, 16.548], [1.882, 5.722, 20.038], [0.772, 9.312, 23.958], [4.218, 9.318, 20.337], [9.73, 3.972, 18.356], [9.677, 0.788, 18.354], [1.838, 5.612, 12.871], [5.063, 0.991, 15.085], [6.633, 6.894, 13.694], [3.608, 10.046, 14.956], [3.28, 7.408, 15.272], [7.046, 0.177, 14.74], [6.999, 9.249, 20.067], [7.828, 0.919, 13.017], [5.308, 8.299, 13.924], [5.367, 9.081, 16.446], [1.72, 0.737, 18.02], [7.513, 9.18, 16.503], [3.182, 1.925, 15.586], [1.624, 0.653, 15.608], [8.242, 5.678, 16.375], [1.367, 10.272, 10.523], [2.932, 2.714, 12.79], [0.405, 5.703, 18.616], [1.366, 0.799, 13.618], [3.242, 5.745, 14.172], [4.522, 4.848, 15.35], [1.984, 3.949, 18.046]]}, "structure_after_r2SCAN": {"cell_angstrom": [10.5, 10.5, 29.0], "elements": "O Si O O O O Si O O O Si O O O Si O O Si O Si O Si O O O Si O Si Si O Si Si O O O O Si O O O O O Si O O O O O Si Si Si Si O O O O O O O O Si O O Si Si Si O O Si O Si O Hf O O O Hf Hf Hf O O O Hf Hf O O O Hf Hf O O Hf O O O O Hf O O Hf Hf Hf O O O O O O Hf O Hf O O O O O Hf O Hf Hf O Hf O Hf O O O O O O Hf O Hf O O O O O Hf Hf O O O O O O Sn Sn O O O O Sn O O O Sc O Sn Sn O O Sc O Sn O O", "tags": "10101111011001011011101010001011110111000010000100101010010000010110110022222221112212211212111112211222112221112121212121212121221122121211121111111111111111111111111", "positions_angstrom": [[7.476, 5.585, 19.754], [9.276, 6.598, 8.752], [9.803, 0.224, 12.315], [2.996, 5.014, 5.035], [9.634, 0.659, 9.67], [9.537, 8.857, 10.606], [0.479, 5.576, 12.2], [8.371, 2.623, 13.508], [1.563, 6.036, 6.766], [8.774, 6.376, 10.26], [1.59, 2.145, 12.683], [9.256, 2.443, 7.32], [2.486, 1.594, 8.76], [2.258, 4.37, 15.259], [8.118, 1.306, 7.209], [7.353, 1.149, 11.133], [5.101, 5.612, 12.597], [5.619, 5.34, 8.306], [3.776, 0.846, 10.978], [2.779, 0.346, 9.789], [9.617, 4.93, 12.834], [3.418, 9.474, 7.29], [5.101, 3.187, 11.17], [8.483, 7.932, 8.234], [5.417, 1.377, 13.062], [4.455, 5.193, 5.738], [5.246, 6.572, 5.376], [1.819, 4.564, 6.103], [8.251, 4.138, 13.05], [4.248, 5.209, 7.396], [4.373, 1.98, 11.955], [0.212, 3.367, 10.179], [7.252, 4.512, 11.815], [0.604, 4.807, 10.79], [0.328, 7.123, 8.699], [7.872, 7.688, 12.336], [10.321, 10.245, 10.819], [10.185, 4.674, 15.502], [0.644, 3.569, 8.607], [4.739, 2.2, 7.452], [10.146, 8.079, 6.325], [4.772, 8.794, 6.714], [9.148, 7.516, 11.369], [6.522, 4.073, 7.787], [7.016, 1.912, 6.175], [3.622, 9.763, 8.892], [6.17, 6.789, 7.834], [9.084, 3.022, 10.196], [5.922, 2.996, 6.696], [5.887, 7.631, 6.461], [8.312, 1.573, 9.908], [8.675, 8.676, 6.808], [0.715, 3.149, 13.586], [8.685, 10.321, 6.857], [0.982, 2.282, 11.153], [0.257, 4.085, 6.0], [2.465, 3.141, 6.624], [10.531, 7.119, 12.106], [2.119, 8.528, 7.143], [7.323, 1.287, 8.624], [10.026, 3.853, 7.453], [3.101, 0.407, 6.556], [5.366, 3.873, 5.436], [4.541, 8.412, 15.092], [0.922, 7.451, 7.205], [0.795, 3.597, 15.134], [7.519, 4.938, 14.312], [9.201, 5.213, 7.854], [5.7, 4.66, 11.356], [5.511, 5.375, 9.918], [3.167, 1.871, 7.304], [7.318, 8.254, 5.971], [10.222, 2.062, 22.132], [8.867, 9.065, 23.593], [3.616, 5.561, 23.603], [8.867, 5.561, 23.594], [10.235, 5.56, 22.126], [7.565, 3.809, 23.232], [10.234, 9.063, 22.124], [2.099, 9.232, 19.571], [7.343, 4.483, 17.349], [7.922, 7.251, 15.254], [2.32, 7.311, 23.233], [7.572, 7.312, 23.224], [0.798, 2.217, 16.018], [8.808, 0.325, 21.642], [6.417, 2.064, 23.661], [3.428, 3.824, 19.596], [8.694, 7.382, 19.345], [3.558, 3.804, 21.652], [4.931, 3.793, 18.06], [2.312, 0.313, 23.24], [9.215, 8.732, 17.61], [4.542, 7.245, 18.211], [10.032, 5.6, 20.007], [7.065, 7.379, 17.888], [5.796, 8.974, 18.463], [1.164, 2.062, 23.662], [6.087, 3.809, 21.848], [8.653, 0.195, 19.46], [6.007, 5.674, 18.435], [4.982, 5.562, 22.13], [0.839, 3.809, 21.849], [6.427, 5.567, 23.652], [7.199, 0.074, 17.788], [9.999, 2.115, 20.029], [3.571, 7.314, 21.648], [6.086, 0.316, 21.848], [4.97, 2.063, 22.139], [4.78, 2.047, 19.939], [3.272, 0.358, 19.541], [4.78, 5.423, 20.034], [6.428, 9.06, 23.654], [1.55, 7.339, 18.074], [6.097, 7.313, 21.836], [9.969, 9.036, 19.942], [7.565, 0.314, 23.231], [7.585, 2.171, 19.338], [4.982, 9.063, 22.132], [0.779, 2.112, 18.31], [3.608, 2.064, 23.621], [3.046, 7.378, 19.56], [8.809, 3.803, 21.644], [5.996, 1.82, 18.228], [1.175, 5.565, 23.656], [9.503, 6.29, 17.698], [3.616, 9.065, 23.604], [5.759, 2.183, 16.226], [0.838, 0.316, 21.849], [3.557, 0.325, 21.653], [8.752, 3.904, 19.538], [2.2, 2.098, 19.786], [2.314, 3.809, 23.239], [8.859, 2.064, 23.612], [0.873, 9.438, 15.906], [0.849, 7.312, 21.839], [4.702, 0.25, 18.092], [8.822, 7.314, 21.639], [0.711, 9.233, 17.91], [3.871, 3.482, 16.318], [2.251, 5.488, 19.735], [1.174, 9.059, 23.655], [4.571, 9.079, 20.043], [10.117, 3.743, 18.081], [10.053, 0.54, 18.073], [1.95, 5.638, 12.839], [5.279, 0.762, 14.944], [6.788, 6.713, 13.618], [3.814, 9.86, 14.815], [3.425, 7.26, 15.201], [7.242, -0.001, 14.586], [7.368, 9.033, 19.787], [8.006, 0.802, 12.925], [5.427, 8.077, 13.776], [5.633, 8.896, 16.238], [2.085, 0.497, 17.674], [7.845, 9.035, 16.286], [3.471, 1.768, 15.369], [1.909, 0.481, 15.398], [8.54, 5.515, 16.172], [1.421, 10.194, 10.457], [3.117, 2.747, 12.655], [0.784, 5.469, 18.309], [1.659, 0.722, 13.418], [3.434, 5.634, 14.052], [4.796, 4.832, 15.229], [2.355, 3.711, 17.772]]}, "run_times": ["melt and quench of 2 cells with the learned potential PET-MAD, 64 runs (167 atoms): 2,119 to 5,516 s each on 4 vCPUs (AMD EPYC, Intel Xeon).", "r²SCAN relaxation, 127 runs (167 atoms): 116 to 1,240 s each on 16 vCPUs (AMD EPYC, Intel Xeon).", "HSE06 single point, 4 runs (167 atoms): 439 to 842 s each on 16 vCPUs (AMD EPYC, Intel Xeon)."]}